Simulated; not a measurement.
{"formula": "ZrNiCuIn", "space_group": "F-43m", "property": "Bader charges", "method": {"name": "r²SCAN, with Bader's analysis of the density", "program": "our DFT code", "known_error": "In our tests on over 100 crystals, our DFT code's and VASP's mean charges of an element differed by 0.01 e in the median, and by about 0.3 e at most, in perchlorates, where our DFT code's match a calculation with all the electrons."}, "notes": ["A Bader charge is not an oxidation state: in a salt it's usually smaller, and in an alloy it also counts how the atoms share the space.", "Our own script averages the atoms' charges, and gives any maximum of the density on a bond between two like atoms of a non-metal or metalloid to those atoms.", "Electrons between the atoms, as in an electride, count as an atom's unless the density has a maximum there."], "structure": {"cell": {"a": 6.322}, "sites": [["Zr", "4a", 0, 0, 0], ["Ni", "4c", 0.25, 0.25, 0.25], ["Cu", "4d", 0.75, 0.75, 0.75], ["In", "4b", 0.5, 0.5, 0.5]], "relaxed_in": "r²SCAN", "starting_structure": "a calculated one from the Open Quantum Materials Database"}, "values": {"mean_charges_e": {"Zr": 1.48, "Ni": -0.86, "Cu": -0.57, "In": -0.04}, "mean_basin_volumes_Å3": {"Zr": 14.0, "Ni": 15.9, "Cu": 14.9, "In": 18.3}}, "ground_state": {"method": "r²SCAN", "program": "our DFT code", "energy_above_hull_meV_per_atom": 0, "magnetic_order": "none"}, "run_times": {"this_property": ["Our DFT code, r²SCAN single point with Bader charges (4 atoms, 15×15×15 k-mesh): 18 s on 4 vCPUs (AMD EPYC)."]}}